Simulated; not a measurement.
{"formula": "ScNb2Ga2", "space_group": "P4/mbm", "property": "electric field gradients and quadrupole couplings", "method": {"name": "r²SCAN", "program": "dft", "known_error": "In our tests on 74 crystals, none a known magnet or with a U, 83 quadrupole couplings lay typically 10% from the measured ones, but small ones can be far off, and in four salts with nearly degenerate d orbitals Fe's Mössbauer splittings were mostly 1.6 to 3 times too large."}, "notes": ["The gradients are for atoms at rest. Vzz is the tensor's principal value of largest size. A coupling is the size of eQVzz/h, for the isotope's tabulated quadrupole moment Q (Stone, IAEA, INDC(NDS)-0833, 2021).", "The gradients are those of the magnetic state, whose order, uneven filling of the orbitals or slight distortion can give a site a gradient or an asymmetry that the structure's symmetry forbids. Where it makes a site's atoms differ, the largest is given. An NQR line leaves out the hyperfine field of that order, which would split it."], "caution": "Some of these results are doubtful; see the notes after them.", "values": {"sites": {"Sc": {"Vzz_1e21_V_per_m2": 1.79, "asymmetry": 0.0, "isotope": "45Sc", "quadrupole_coupling_size_MHz": 9.52, "highest_NQR_line_MHz": 2.04}, "Nb": {"Vzz_1e21_V_per_m2": 6.79, "asymmetry": 0.73, "isotope": "93Nb", "quadrupole_coupling_size_MHz": 52.6, "highest_NQR_line_MHz": 8.37}, "Ga": {"Vzz_1e21_V_per_m2": -1.74, "asymmetry": 0.09, "Vzz_axis": "at right angles to c", "isotope": "69Ga", "quadrupole_coupling_size_MHz": 7.21, "highest_NQR_line_MHz": 3.61}}}, "structure": {"cell": {"a": 7.09, "c": 3.506}, "sites": [["Sc", "2a", 0, 0, 0], ["Nb", "4h", 0.1717, 0.6717, 0.5], ["Ga", "4g", 0.3742, 0.8742, 0]], "relaxed_in": "r²SCAN", "starting_structure": "a calculated one from the Alexandria database"}, "ground_state": {"method": "r²SCAN", "program": "dft", "energy_above_hull_meV_per_atom": 113, "magnetic_order": "ferromagnetic"}, "notes_on_the_results": {"notes": ["Among the atoms of Ga, Vzz lies along 2 different directions.", "By Löwdin's projections, Ga's p orbital along the axis of Vzz holds 0.90 electrons, and the two across it 0.81 each on average. These counts move charge from anions to cations, so they compare only between sites with like neighbours, and to about 0.03 electron. In our tests an imbalance of under 0.2 electron followed the gradient poorly.", "At Sc and Nb, a coarser mesh of k-points may change the gradient by up to a quarter, or by 0.04 × 10²¹ V/m² where it is small.", "The remaining notes are on the crystal's structure and ground state.", "DFT often gives a metal weak moments that the real one lacks, so this one's may not be real."]}, "run_times": {"this_property": ["r²SCAN single point with electric field gradients, 2 runs (10 atoms, spin-polarised): 27 s (1,078 k-points) and 2.4 min (2,176 k-points) on 16 vCPUs.", "r²SCAN single point (10 atoms, 504 k-points, spin-polarised): 23 s on 16 vCPUs (AMD EPYC).", "Together these used 51 vCPU-minutes."]}}